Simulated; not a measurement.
{"formula": "Zr3N4", "space_group": "I-43d", "property": "point defect", "of": {"defect": "Si on N's site"}, "method": {"name": "r²SCAN supercell at one k-point, searched from several starting structures in PBEsol, corrected for its size, and set against HSE06's band edges", "program": "VASP 6.6.1, with our DFT code for the band edges and the permittivity, and pydefect 0.10.1 for the correction", "known_error": "Twenty-four acceptors' levels were 0.26 eV from measured ones on average, and mostly too deep; formation energies were 0.5 eV off for Schottky and Frenkel pairs, nearly all in halides, and a like calculation of neutral oxygen vacancies was 0.8 eV off."}, "notes": ["The remaining notes are on the crystal's structure and ground state.", "The measured crystal that matches it was made under high pressure, and may be only metastable at normal pressure.", "A real form can lie above another if it is made at high pressure or temperature. DFT can also misrank two forms, as r²SCAN puts rutile above anatase, and hcp Co above bcc."], "caution": "Some of these results are doubtful; see the notes after them.", "values": {"host_band_gap_eV": 1.56, "stable_charges": [3, 1, -1], "further_charges_may_be_stable": true, "transition_levels": [{"charges": "+3/+1", "above_valence_band_eV": 1.05, "below_conduction_band_eV": 0.51}, {"charges": "+1/-1", "above_valence_band_eV": 1.35, "below_conduction_band_eV": 0.21}], "formation_energy_with_fermi_level_at_valence_band_top_eV": {"+3": 6.37, "+2": 7.79, "+1": 8.47, "0": 10.0, "-1": 11.18}, "formation_energy_with_fermi_level_in_mid_gap_eV": null, "growth_for_these_energies": {"chemical_potentials_from_elements_at_0_K_eV": {"Si": -2.99, "N": 0.0}, "in_equilibrium_with": ["the phases into which the crystal would decompose, in its place", "solid Zr₄N₅ from OQMD", "solid Si₃N₄ from the Materials Project"]}, "capture_of_a_carrier": {"charge_before": -1, "captures": "hole", "zero_phonon_line_eV": 1.18, "relaxation_energy_eV": 0.43, "mean_phonon_energy_meV": 37, "huang_rhys_factor": 11.6, "classical_barrier_to_nonradiative_capture_eV": 0.33, "emission_peak_if_radiative_eV": 0.75, "emission_width_at_300_K_eV": 0.38}}, "structure": {"cell": {"a": 6.776}, "sites": [["Zr", "12a", 0.375, 0, 0.25], ["N", "16c", 0.0647, 0.0647, 0.0647]], "relaxed_in": "r²SCAN", "starting_structure": "a measured one from the Crystallography Open Database"}, "ground_state": {"method": "r²SCAN", "program": "our DFT code", "energy_above_hull_meV_per_atom": 61, "magnetic_order": "none"}, "notes_on_the_results": {"notes": ["Charges from +3 to −1 were calculated, in a supercell of 56 atoms whose images lie 9.6 Å apart. There, at one mean-value k-point, away from Γ, VASP relaxed 14 defect structures with PBEsol, and then, with r²SCAN, the best at each charge that the defect held. A relaxation stops, often at its first step in the second functional, once it is predicted to gain under 4 meV more in the first or 8 meV in the second, and that gain is counted. One that runs out of steps may have up to 50 meV left. The size correction (after Kumagai and Oba) uses a static permittivity of 44.", "Aligned by the mean electrostatic potential, HSE06's valence-band top lies 0.44 eV below r²SCAN's, and its conduction-band bottom 0.12 eV above r²SCAN's, whose gap is 1.01 eV with the supercell's settings. Unless it is said below, a deep level stays put while those edges move, so its depth changes by that edge's shift.", "The level (+3/+1) takes more than one electron at once (negative U), and there the charge +2 lies 0.37 eV higher. The level (+1/−1) takes more than one electron at once (negative U), and there the charge 0 lies 0.17 eV higher.", "At a charge of −1, it has 6 Zr at 2.46 to 2.51 Å and 4 N at 2.60 to 2.89 Å, where N had 6 Zr at 2.22 to 2.49 Å and 4 N at 2.66 to 2.93 Å. At a charge of +1, it has 3 N at 1.85 to 2.81 Å and 3 Zr at 2.47 to 2.63 Å, where N had 6 Zr at 2.22 to 2.49 Å and 3 N at 2.66 Å (of which 3 Zr are now 2.43 to 2.62 Å away), and lies 0.4 Å off the site. At a charge of +3, it has 2 N at 1.82 Å and 3 Zr at 2.52 to 2.59 Å, where N had 6 Zr at 2.22 to 2.49 Å and 3 N at 2.66 Å (of which 3 Zr are now 2.48 to 2.65 Å away and 1 N is now 2.88 Å away), and lies 0.4 Å off the site, and 2 N atoms have moved 0.6 to 0.7 Å towards the defect's site.", "By these energies the crystal can't form from N₂ at 1000 K and 1 bar (−1.03 eV for N), so, of the growths that its competing phases allow, the one that needs the least of that gas is taken, whether or not it is the best. These energies put the crystal 32 meV per atom above its competing phases of other formulas, so it is taken as level with them, which narrows the chemical potentials' range or fixes them.", "At a charge of −1 the defect can capture a hole from the valence-band top, which frees 1.18 eV. The atoms then move, by 3.2 amu^½ Å in mass-weighted distance, and give 0.43 eV to phonons, so the emission peaks at 0.75 eV. Of that relaxation, 0.13 eV is the correction for the cell's size, mostly for the ions' polarisation beyond it. The motion and its forces are only those within the cell. By the forces that set off that motion, the phonons' mean energy is 37 meV, and so the Huang–Rhys factor is 12. That makes the band 0.30 eV wide at half its height in the cold, and 0.38 eV at 300 K. The two states' parabolas cross 0.33 eV up, which is the classical barrier to capture without light. Any error in HSE06's gap passes into these energies. This capture is at the level (0/−1), 1.18 eV above the valence-band top and 0.38 eV below the conduction-band bottom. That isn't among the levels above, since the state at a charge of 0 misses being stable by 0.17 eV where it comes nearest. In that state, with one unpaired electron and 43% of the atoms' spin on two Zr, one Si and one N, it has 3 N at 1.99 to 2.78 Å and 4 Zr at 2.42 to 2.62 Å, where N had 6 Zr at 2.22 to 2.49 Å and 3 N at 2.66 Å (of which 2 Zr are now 2.51 to 2.58 Å away), and lies 0.4 Å off the site. Stiff modes rule the phonons' mean energy, so the Huang–Rhys factor is a lower bound. In our tests in GaN, this method's emission peaks were 0.15 to 0.9 eV too low.", "These numbers aren't settled, and are only for information. In mid-gap the formation energy came out at 8.72 eV.", "No charge more positive than +3 was calculated, though it may reach one, so a level may be missing, and the formation energy too high. Only the nearest neighbours are listed, so longer bonds may be left out.", "The remaining notes are on the crystal's structure and ground state.", "The crystal lies 61 meV per atom above another structure of this formula, one from the Materials Project in space group Pnma.", "At its size, the gap in r²SCAN is typically 20 to 40% too narrow, by our tests, and can be under half the real one."]}, "run_times": {"this_property": ["Our DFT code, r²SCAN single point (14 atoms, 4×4×4 k-mesh): 8 s on 4 vCPUs (AMD EPYC).", "Our DFT code, HSE06 single point with band energies (14 atoms, 5×5×5 k-mesh, bands at 1 k-point): 42 s on 16 vCPUs (AMD EPYC).", "Our DFT code, r²SCAN single point with band energies (14 atoms, 5×5×5 k-mesh, bands at 4 k-points): 7 s on 4 vCPUs (AMD EPYC).", "Our DFT code, r²SCAN DFPT Γ-point phonons, permittivity and Born charges with their ground state (14 atoms, 6×6×6 k-mesh, further k-points of its own for the field's response): 42 s on 16 vCPUs (AMD EPYC).", "pydefect, finite-size charge corrections, 16 runs: 2 to 3 s each on 4 vCPUs, summing to 40 s.", "Its runs, timed or not, include those on the perfect crystal, and any on an element, but not those behind its hull of competing phases."]}}